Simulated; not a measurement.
{"formula": "BiMg2O4", "space_group": "Fd-3m", "property": "plasma frequency and Fermi velocity", "method": {"name": "r²SCAN", "program": "The DFT code and BoltzTraP2 26.3.1", "known_error": "In our tests on 28 metals, its plasma frequencies missed the measured ones by 13% in the median and were mostly too high, most of all in the magnets Fe and FeSn, at 1.7 and 2.6 times the measured."}, "notes": ["BoltzTraP2 interpolated the bands from 288 irreducible k-points. The sums over the Fermi surface are at 300 K, without spin–orbit coupling, averaged over magnetic domains. The plasma frequency is Drude's, unscreened. All electrons are taken to have one mean free path λ, which isn't calculated. Correlations that make electrons heavier are left out.", "These are the figures of the magnetic order that is given, and can change much with that order.", "The remaining notes are on the crystal's structure and ground state.", "Without a U, r²SCAN can turn an insulating oxide or halide with moments into a metal.", "r²SCAN can give a metal moments that are too large, or that the real one lacks, and can choose the wrong order."], "caution": "Some of these results are doubtful; see the notes after them.", "values": {"plasma_frequency_eV": 0.4, "rms_fermi_velocity_1e5_m_per_s": 1.42, "resistivity_times_mean_free_path_1e-16_ohm_m2": 512}, "structure": {"origin_choice": 2, "cell": {"a": 8.837}, "sites": [["Bi", "8a", 0.125, 0.125, 0.125], ["Mg", "16d", 0.5, 0.5, 0.5], ["O", "32e", 0.2637, 0.2637, 0.2637]], "relaxed_in": "r²SCAN", "starting_structure": "a calculated one from the Open Quantum Materials Database"}, "ground_state": {"method": "r²SCAN", "program": "dft", "energy_above_hull_meV_per_atom": 59, "magnetic_order": "antiferromagnetic"}, "notes_on_the_results": {"notes": ["In this method it has few carriers, whose number rests on a slight overlap of the bands, so these figures are only rough.", "The remaining notes are on the crystal's structure and ground state.", "By the formula's charges, its Bi has a partly filled s shell, so in the real crystal those ions may split into two valences, and have no moments. In our tests the lowest forms of BaBiO₃, SrBiO₃ and BiO₂ had two Bi sites and no moments."]}, "run_times": {"this_property": ["r²SCAN single point with band energies, 5 runs (28 atoms, 256 k-points, spin-polarised): from 31 s (bands at 50 k-points) to 70 s (bands at 320 k-points) on 16 vCPUs (AMD EPYC), summing to 4.1 min.", "BoltzTraP2, band interpolation and Boltzmann transport, 3 runs (28 atoms, 8 bands): from 2 s (50 irreducible k-points) to 3 s (288 irreducible k-points) on 4 vCPUs (Intel Xeon), summing to 7 s.", "Together these used 66 vCPU-minutes."]}}